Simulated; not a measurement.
{"formula": "AgBi2F8", "space_group": "C2/m", "property": "magnetic ground state among collinear orders", "method": {"name": "r²SCAN", "program": "dft", "known_error": "On insulators without a U in our tests, it told rightly whether a magnet has a net moment or is an antiferromagnet in 124 of 135, missed measured ordered moments by 0.4 μB on average, and gave an order to 9 of 22 that really have none. Its competing phases and elements may have used one too. Put on one zero, their energies agreed within 0.13 meV per atom in nine of ten, but about one magnetic run in fifty ended in another state."}, "notes": ["The moments are spins alone, and a site's is that within a sphere whose radius is about 0.4 of its atom's shortest bond.", "The values with spin–orbit coupling rest on a further run, with no atom moved and the spins started along c. All the others leave it out."], "caution": "Some of these results are doubtful; see the notes after them.", "structure": {"cell": {"a": 14.717, "b": 3.631, "c": 5.823, "beta": 108.34}, "sites": [["Ag", "2a", 0, 0, 0], ["Bi", "4i", 0.3238, 0, 0.3122], ["F", "4i", 0.0943, 0, 0.4738], ["F", "4i", 0.1776, 0, 0.9681], ["F", "4i", 0.2857, 0, 0.6688], ["F", "4i", 0.4677, 0, 0.1726]], "relaxed_in": "r²SCAN", "starting_structure": "a calculated one from the Alexandria database"}, "values": {"magnetic_order": "antiferromagnetic", "kind_of_order_is_decided_in_this_method": true, "net_moment_μB_per_formula_unit": 0.0, "site_moments_μB": {"Ag": [0.49, -0.49]}, "with_spin_orbit": {"sizes_of_spin_moments_μB": {"Ag": 0.48}}, "without_it_on_the_same_k_points": {"sizes_of_spin_moments_μB": {"Ag": 0.49}}, "list_of_orders": [{"order": "the ground state's order (spins opposed in all of the Ag–Ag pairs at 3.64 Å, none at 5.80 Å and half at 7.56 Å)", "energy_meV_per_magnetic_atom": -45}, {"order": "spins opposed in all of the Ag–Ag pairs at 3.64 Å, all at 5.80 Å and half at 7.56 Å", "energy_meV_per_magnetic_atom": -45}, {"order": "spins opposed in half of the Ag–Ag pairs at 3.64 Å, all at 5.80 Å and 3/4 at 7.56 Å", "energy_meV_per_magnetic_atom": -25}, {"order": "spins opposed in half of the Ag–Ag pairs at 3.64 Å, all at 5.80 Å and 1/4 at 7.56 Å", "energy_meV_per_magnetic_atom": -25}, {"order": "parallel spins", "energy_meV_per_magnetic_atom": 0}]}, "ground_state": {"method": "r²SCAN", "program": "dft", "energy_above_hull_meV_per_atom": 49}, "notes_on_the_results": {"notes": ["By their coarse meshes of k-points, the list's energies can be several meV off.", "Spins are opposed in all of the Ag–Ag pairs at 3.63 Å. The spins form alternating (110) layers, 3.5 Å apart.", "This is the lowest state found from nine collinear starts. The list's distances and energies, per Ag, are from rougher runs with fewer k-points, on the structure relaxed from parallel spins. With the two compared states relaxed and with the full k-points, this state lies 63 meV per Ag below parallel spins. The list leaves out further states, from −2.2 up.", "Without a U, the gap in r²SCAN of a compound with moments on an open d shell can be several times too narrow."]}}